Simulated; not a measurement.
{"formula": "Ca2PdO4", "space_group": "Pbam", "property": "surface energy and band edges", "of": {"face": "(1 2 0)", "termination": "half a plane of Pd, with O at 0.42 Å beneath it as cut"}, "method": {"name": "r²SCAN on a slab, with HSE06 for the band edges that are marked so", "program": "dft", "known_error": "In our tests on ten faces, ionisation energies were on average 0.4 eV off in HSE06 and 0.8 in r²SCAN, and up to 1.1 and 1.7 too low (MgO), and seven faces' affinities 0.3 and 0.4 eV off on average, and up to 0.9 and 1.2; the surface energy is untested."}, "notes": ["The band edges given are the crystal's own.", "The surface stress is rough: in our test on one face of a metal, it went from 0.8 to 1.9 N/m with the mesh and the thickness.", "The cut leaves half of one plane on each side, and a face that ends in a whole plane can have very different values.", "The cut breaks 21.0 Ca–O (2.31 to 2.62 Å) and 6.3 Pd–O (2.01 to 2.07 Å) bonds per nm², for the two new faces together.", "The slab is bare and stoichiometric. A learned potential (PET-OMat) chose its cut and starting positions, from which r²SCAN relaxed it, with its middle held. A reconstruction may have been missed."], "caution": "Some of these results are doubtful; see the notes after them.", "structure": {"cell": {"a": 5.756, "b": 9.422, "c": 3.204}, "sites": [["Ca", "4g", 0.0825, 0.3151, 0], ["Pd", "2b", 0, 0, 0.5], ["O", "4g", 0.213, 0.0488, 0], ["O", "4h", 0.1334, 0.8029, 0.5]], "relaxed_in": "r²SCAN", "starting_structure": "a calculated one from the Open Quantum Materials Database", "slab": {"atoms": 140, "thickness_A": 18.2, "surface_cell": {"a": 6.41, "b": 14.88, "gamma": 90.0}}}, "values": {"surface_energy_J_per_m2": 1.53, "ionisation_energy_eV": 5.32, "electron_affinity_eV": 4.25, "ionisation_energy_hse06_eV": 6.25, "electron_affinity_hse06_eV": 3.81, "work_function_eV": 4.97, "gap_at_face_eV": 0.0, "tensile_surface_stress_averaged_over_directions_N_per_m": 0.4, "outer_atoms_move_out_from_slab_middle_A": {"Pd": -0.66}}, "ground_state": {"method": "r²SCAN", "program": "dft", "energy_above_hull_meV_per_atom": 0, "magnetic_order": "none"}, "notes_on_the_results": {"notes": ["Relaxing forms new Pd–O bonds of 2.08 Å in place of severed ones.", "It moves O atoms by up to 1.9 Å, so the values are of a face that has rearranged, and may no longer end as it was cut.", "The face has states of its own at the Fermi level. Moments or a larger reconstruction could open a gap and lower the energy.", "HSE06 was run on a mesh that is coarse for a slab with no gap, so its band edges are less sure.", "The surface stress isn't converged with thickness: a thinner slab gives 0.7 N/m.", "The remaining notes are on the crystal's structure and ground state.", "In our tests on compounds of Rh, Ir, Pd, Pt or Au with oxygen or a halogen, so narrow a gap in r²SCAN was typically 45 to 65% narrower than HSE06's, which may itself be too wide."]}, "run_times": {"this_property": ["The learned potential PET-OMat, first guess at the structure, which DFT may not use (14 atoms): 5 s on 4 vCPUs (AMD EPYC).", "The learned potential PET-OMat, screening and relaxations of candidate slabs, 3 runs (at most 128 atoms): from 93 s (1 face) to 5.0 min (13 faces) on 16 vCPUs (AMD EPYC), summing to 8.9 min.", "r²SCAN single point, 9 runs: from 16 s (42 atoms, 28 k-points, cell with vacuum) to 8.9 min (140 atoms, 36 k-points, cell with vacuum) on 16 vCPUs, summing to 17 min.", "r²SCAN single point, 5 runs: from 14 s (14 atoms, 84 k-points) to 81 s (42 atoms, 10 k-points, cell with vacuum) on 4 vCPUs (Intel Xeon), summing to 3.0 min.", "r²SCAN relaxation in a fixed cell, 7 runs (cell with vacuum): from 25 s (28 atoms, 15 k-points, 5 steps) to 9.8 min (140 atoms, 18 k-points, 6 steps) on 16 vCPUs (Intel Xeon), summing to 17 min.", "r²SCAN single point with band energies, 2 runs (cell with vacuum): 99 s (42 atoms, 45 k-points, bands at 37 k-points) and 1.8 min (70 atoms, 27 k-points, bands at 23 k-points) on 16 vCPUs (Intel Xeon).", "r²SCAN single point with band energies, 2 runs (14 atoms, bands at 1 k-point): 14 s (48 k-points) and 17 s (135 k-points) on 4 vCPUs (Intel Xeon).", "HSE06 single point with band energies (14 atoms, 135 k-points, bands at 3 k-points): 41 s on 16 vCPUs (Intel Xeon).", "HSE06 single point, 3 runs (cell with vacuum): from 23 s (28 atoms, 15 k-points) to 27 min (84 atoms, 8 k-points) on 16 vCPUs, summing to 30 min.", "Together these used 21 vCPU-hours.", "These runs were for 3 cuts of its faces together."]}}